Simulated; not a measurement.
{"step": "Co(iPr-amd)2* → Co(CH3CH(CH2)NC(CH3)NCH(CH3)CH3)(iPr-amd)* + H*", "abbreviations": {"iPr-amd": "N,N'-diisopropylacetamidinate, C8H17N2"}, "face": "CoSi(100)", "about": "Part of a network of reactions for the thermal atomic layer deposition of CoSi on itself. The slab was cut from the crystal at rev-vdW-DF2's lattice (a = 4.419 Å), and is 7.5 Å thick, with its lowest 50% of atoms held and Co and Si outermost. In rev-vdW-DF2 it had the lowest surface energy, by only 1 to 3%, of 29 endings of 6 low-index faces that aren't polar, each in its smallest cell, at chemical potentials midway between those of the film's equilibria with its two neighbouring solids. In rev-vdW-DF2's tests of this slab with Cl, CO and an adatom, a finer k-mesh than the energies' moved an energy of adsorption by up to 0.008 eV (0.5%), a wider cell (where the site was the same) by 0.005 eV (0.3%), and more held layers by 0.01 eV (0.7%), where the percentages are of those energies' mean size. The clean slab has no moment in rev-vdW-DF2, but r²SCAN+rVV10 has a magnetic state that is 20 meV an atom lower, which isn't used.", "method": "Plane-wave PAW DFT in our DFT code. rev-vdW-DF2 made the structures and vibrations, from starts that learned potentials proposed, and r²SCAN+rVV10, optB88-vdW and RPBE are single points on those structures. optB88-vdW is close kin to rev-vdW-DF2, so their agreement shows little, and RPBE has no dispersion, so it binds large fragments too weakly. A star marks what is adsorbed. Each fragment is alone in its cell on a clean face, where a film that grows is crowded and rough. Energies are electronic, with no zero-point energy unless they say so. The slab is Co64Si64, with its lowest 64 atoms held, in a cell of 1.56 nm² by 27.5 Å, with a dipole correction. Its k-mesh is 2×2 shifted for structures and 2×2 shifted for energies, which are extrapolated from a Gaussian smearing of 0.2 eV. Each energy had a search for lower electronic states. rev-vdW-DF2's also tested for a magnet, and the other methods have spin only where it found one. Wavenumbers are with the slab held still, so by the reduced mass the stretch of a bond to one of its atoms is too low, by up to about half where that atom is much the lighter. Reactants and products are each at their lowest found, and apart, from runs that aren't among those timed here. For a metal complex that any cycle doses, a whole silane, H2, O2, O3 and N2O, that is only among the forms in which it lands from the gas. Free molecules and solids were relaxed in rev-vdW-DF2 too, in cells and meshes of their own, and each method has one cutoff for them and the slab. Atoms count as bonded within 1.22 times the sum of their covalent radii plus 0.1 Å, and hollows of different stacking aren't told apart.", "search": "The learned potential PET-MAD began 18 scans and 40 guesses with the bonds half made, and refined the lowest, which it also tried at 24 other places. Another learned potential climbed from 32 copies of the lowest tops. A second search began from a low pose of Co(iPr-amd)2* that DFT had relaxed. DFT tried 3 of the lowest paths, and a lower one may exist. Moves between sites and conformers are taken to be faster than the step. One calculator jumped between all these structures, which is the likely cause of any warning on its trajectory's energy.", "known_errors": ["Against 15 barriers of small molecules on Ru, Rh, Ir and NiAl, derived from measurements (three are those of functionals that match molecular beams, one of them RPBE), the mean absolute error was 0.41 eV (46% of the mean size) in rev-vdW-DF2, 0.50 (55%) in r²SCAN+rVV10, 0.35 (39%) in optB88-vdW and 0.16 (18%) in RPBE. On average rev-vdW-DF2 put the 7 from the gas 0.56 eV (77%) too low, the 5 splittings on the surface 0.29 eV (31%) too low and the 3 recombinations 0.28 eV (22%) too high. In rev-vdW-DF2, 29 differences between them of over 0.2 eV (0.87 on average) were 58% off, and 86% had the right sign. So rev-vdW-DF2 missed our pass mark (0.2 eV and 25%, with differences under 50% off and 85% right in sign). RPBE met it. Trends between faces are barely tested. No measured case had a halogen, a precursor or a large ligand, or was on Mo or a silicide.", "In all 26 whole reactions that were checked against tabulated enthalpies (of metal halides, carbonyls and RuO₄), all four methods put the way from the gaseous precursor to the film too far uphill, by a mean 1.6 to 1.9 eV a molecule (47% to 57% of the mean size). Their spread doesn't show this error, and how it's shared among the steps is unknown.", "A random 162 steps were searched again on PET-MAD alone, about three times as hard and from another seed. In rev-vdW-DF2 its top was over 0.1 eV lower (about 14% of a typical barrier) in 24, and that much higher in 11. Only 10 of the lower ones were converged saddles that lead to the products, and those were at most 0.5 eV lower.", "As a test of the program alone, VASP made r²SCAN+rVV10 single points on the same structures for 1099 steps of smaller fragments without spin. Its barriers differed from our DFT code's by a mean 0.004 eV (0.6% of their mean size), and by at most 0.03."], "outcome": "The top is a saddle that was converged on DFT's forces, with a negative curvature along its mode. DFT relaxations from its two sides gave the structures before and after it. Those could stop at 0.05 eV/Å, so either may be a shelf and no true minimum.", "top_above_the_reactants_eV": {"rev-vdW-DF2": 0.52, "r²SCAN+rVV10": 0.49, "optB88-vdW": 0.62, "RPBE": 0.63, "range": "0.14 eV, 25% of their mean size (0.13 eV without RPBE)"}, "top_above_the_free_molecule_eV": {"rev-vdW-DF2": -3.83, "r²SCAN+rVV10": -3.5, "optB88-vdW": -3.81, "RPBE": 0.37, "range": "4.20 eV, 146% of their mean size (0.33 eV without RPBE)", "signs": "differ, but only by RPBE's"}, "reaction_energy_eV": {"rev-vdW-DF2": -0.16, "r²SCAN+rVV10": -0.29, "optB88-vdW": -0.09, "RPBE": 0.05, "range": "0.34 eV, 231% of their mean size (0.20 eV without RPBE)", "signs": "differ, but only by RPBE's"}, "rates": {"about": "By transition-state theory, at kT/h over the highest in free energy of the top and the two sides, with no tunnelling, diffusion or count of equivalent paths. Where two fragments meet, a constant is per site, and is to be multiplied by both coverages. The adsorbate's atoms vibrate harmonically on a rigid slab, with imaginary modes and those under 50 cm⁻¹ raised to that, which understates the entropy of what is loosely bound.", "°C": [200, 300, 400], "forward": {"rev-vdW-DF2_zero_point_change_to_the_top_eV": -0.12, "rev-vdW-DF2_prefactor_over_the_top_at_300_°C_per_s": "1.0e+12", "log10_rate_constant_per_s": {"rev-vdW-DF2": [7.7, 8.5, 9.0], "r²SCAN+rVV10": [8.0, 8.8, 9.3], "optB88-vdW": [6.7, 7.6, 8.3], "RPBE": [6.6, 7.6, 8.2], "range": [1.4, 1.2, 1.1], "range_without_RPBE": [1.3, 1.2, 1.0]}}, "backward": {"rev-vdW-DF2_zero_point_change_to_the_top_eV": 0.04, "rev-vdW-DF2_prefactor_over_the_top_at_300_°C_per_s": "2.8e+13", "log10_rate_constant_per_s": {"rev-vdW-DF2": [5.7, 7.1, 8.1], "r²SCAN+rVV10": [4.6, 6.2, 7.3], "optB88-vdW": [5.4, 6.8, 7.9], "RPBE": [6.8, 8.0, 8.9], "range": [2.2, 1.8, 1.6], "range_without_RPBE": [1.1, 0.9, 0.8]}}, "from_the_gas": {"about": "Of an ideal gas that is trapped at every collision, and then either leaves or takes this step, on 15 sites a nm².", "collisions_per_site_and_s_at_10_Pa": [4400.0, 4000.0, 3700.0], "log10_chance_per_collision": {"rev-vdW-DF2": [0.0, 0.0, 0.0], "r²SCAN+rVV10": [0.0, 0.0, 0.0], "optB88-vdW": [0.0, 0.0, 0.0], "RPBE": [-14.3, -13.7, -13.2], "range": [14.3, 13.7, 13.2], "range_without_RPBE": [0.0, 0.0, 0.0]}}}, "in_rev-vdW-DF2": {"apart": {"Co(iPr-amd)2*": "Co to 3 Co and 2 Si; N to 1 Si (×2); N to 1 Co (×2)", "Co(CH3CH(CH2)NC(CH3)NCH(CH3)CH3)(iPr-amd)*": "Co to 2 Co and 2 Si; C to 1 Si; N to 1 Co (×2); H to 1 Co (×2); N to 1 Si", "H*": "H to 1 Co and 1 Si"}, "along_the_path": {"before": {"eV_against_the_top_on_the_structures_mesh": -0.55, "parting_C41–H43_Å": 1.12, "bonded": "Co to 2 Co and 2 Si; N to 1 Si (×2); N to 1 Co (×2)"}, "top": {"eV_against_the_top_on_the_structures_mesh": 0.0, "parting_C41–H43_Å": 1.65, "bonded": "Co to 3 Co and 2 Si; N to 1 Si (×2); N to 1 Co (×2); C to 1 Co; H to 1 Co and 1 Si"}, "after": {"eV_against_the_top_on_the_structures_mesh": -0.04, "parting_C41–H43_Å": 1.99, "bonded": "Co to 3 Co and 2 Si; N to 1 Si (×2); N to 1 Co (×2); C to 1 Co; H to 1 Co and 1 Si"}}, "at_the_top": {"bonds_to_the_slab_Å": {"Co1–Si(s)": [2.24, 2.35], "Co1–Co(s)": [2.47, 2.54, 2.8], "N7–Si(s)": [1.88], "N18–Co(s)": [2.01], "N34–Si(s)": [2.01], "C41–Co(s)": [2.1], "H43–Co(s)": [1.52], "H43–Si(s)": [1.82], "N45–Co(s)": [1.99]}, "own_bonds_Å": {"C2–C6": 1.51, "C6–N7": 1.33, "N7–C8": 1.48, "C8–C10": 1.53, "C8–C14": 1.53, "Co1–N18": 2.08, "C6–N18": 1.38, "N18–C19": 1.51, "C19–C21": 1.52, "C19–C25": 1.53, "C29–C33": 1.5, "Co1–N34": 2.02, "C33–N34": 1.4, "N34–C35": 1.5, "C35–C37": 1.54, "C35–C41": 1.53, "C33–N45": 1.31, "N45–C46": 1.49, "C46–C48": 1.53, "C46–C52": 1.54}, "bader_charge_e": -1.58, "bader_charges_e": {"Co1": 0.23, "C2": 0.02, "C6": 0.93, "N7": -1.37, "C8": 0.32, "C10": 0.01, "C14": 0.02, "N18": -1.04, "C19": 0.31, "C21": 0.0, "C25": 0.01, "C29": 0.03, "C33": 0.95, "N34": -1.26, "C35": 0.31, "C37": 0.02, "C41": -0.17, "N45": -1.1, "C46": 0.32, "C48": 0.02, "C52": 0.01}, "work_function_eV": {"clean": 4.79, "with_it": 3.17}, "d_band_centre_of_the_bonded_atoms_when_clean_eV": -1.12, "moment_of_the_cell_μB": 1.18, "largest_move_of_a_slab_atom_Å": 0.21, "wavenumbers_cm-1": "482i 67 70 82 87 89 95 101 113 115 125 139 144 154 158 162 170 174 179 187 192 193 200 209 213 223 234 253 256 261 271 295 298 312 321 328 342 347 362 404 407 415 427 435 441 489 491 497 505 514 535 575 576 591 679 697 772 785 789 805 825 857 863 887 894 898 903 907 931 934 936 969 978 986 995 1000 1011 1016 1058 1085 1100 1104 1113 1113 1119 1121 1122 1145 1151 1171 1180 1242 1287 1292 1298 1299 1326 1335 1337 1340 1345 1347 1348 1349 1350 1360 1364 1366 1367 1388 1398 1407 1411 1415 1418 1422 1424 1427 1430 1432 1437 1438 1439 1445 1448 1453 1466 1468 1469 1483 1533 1829 2824 2869 2870 2907 2912 2915 2921 2926 2944 2945 2952 2956 2965 2966 2971 2976 2978 2985 2987 3004 3005 3005 3009 3012 3013 3015 3015 3024 3027 3029 3043 3124 3135", "structure_Å": "Co1 0.00 0.00 1.26; C2 -1.19 -2.04 4.22; H3 -0.62 -1.17 4.57; H4 -2.15 -2.04 4.75; H5 -0.65 -2.93 4.51; C6 -1.39 -1.97 2.72; N7 -1.23 -3.07 1.98; C8 -0.94 -4.41 2.56; H9 -1.04 -5.08 1.68; C10 0.52 -4.56 3.00; H11 0.78 -4.05 3.94; H12 1.19 -4.17 2.21; H13 0.76 -5.63 3.12; C14 -1.99 -4.93 3.54; H15 -1.88 -6.02 3.62; H16 -3.00 -4.73 3.13; H17 -1.93 -4.51 4.55; N18 -1.73 -0.78 2.12; C19 -2.40 0.16 3.08; H20 -1.87 0.07 4.05; C21 -2.27 1.63 2.70; H22 -1.22 1.88 2.47; H23 -2.88 1.89 1.83; H24 -2.59 2.25 3.56; C25 -3.86 -0.24 3.32; H26 -4.48 -0.04 2.43; H27 -3.96 -1.31 3.56; H28 -4.27 0.34 4.16; C29 2.22 1.55 4.21; H30 3.29 1.30 4.33; H31 1.64 0.82 4.78; H32 2.06 2.53 4.63; C33 1.84 1.49 2.75; N34 1.80 0.23 2.14; C35 2.66 -0.90 2.63; H36 2.28 -1.75 2.03; C37 2.55 -1.40 4.08; H38 1.50 -1.44 4.42; H39 2.94 -2.43 4.09; H40 3.13 -0.82 4.80; C41 4.09 -0.61 2.18; H42 4.34 0.47 2.24; H43 4.53 -1.84 1.19; H44 4.82 -1.14 2.82; N45 1.49 2.54 2.05; C46 1.43 3.90 2.65; H47 1.18 4.54 1.78; C48 0.25 4.07 3.62; H49 0.20 3.29 4.39; H50 -0.70 4.05 3.06; H51 0.32 5.04 4.13; C52 2.77 4.43 3.16; H53 3.06 4.08 4.16; H54 3.58 4.16 2.46; H55 2.73 5.53 3.19; Co(s) 0.49 -1.38 -0.82; Si(s) -0.61 0.89 -0.70; Si(s) 2.07 0.24 0.15; Co(s) -2.08 -0.72 0.14; Co(s) 1.02 2.34 0.13; Si(s) -1.05 -2.89 0.12; Co(s) 4.22 -0.83 0.10; Si(s) 5.25 -2.97 -0.05"}}, "notes": ["Whatever has over nine atoms other than H is in a wider cell than the rest. Each energy is taken against its own cell's clean slab."], "doubts": ["Some of these results are doubtful; see the notes after them."], "notes_on_the_results": {"doubts": ["Co(iPr-amd)2* has a moment, but r²SCAN+rVV10 would make the whole slab a magnet. So that method ran without spin, and its energy includes rev-vdW-DF2's change with spin, of -0.08 eV.", "Co(CH3CH(CH2)NC(CH3)NCH(CH3)CH3)(iPr-amd)* has a moment, but r²SCAN+rVV10 would make the whole slab a magnet. So that method ran without spin, and its energy includes rev-vdW-DF2's change with spin, of -0.00 eV.", "The top has a moment, but r²SCAN+rVV10 would make the whole slab a magnet. So that method ran without spin, and its energy includes rev-vdW-DF2's change with spin, of -0.06 eV.", "Each method takes the free molecule at its own lowest spin, with 1 unpaired electron in rev-vdW-DF2, but 3 in r²SCAN+rVV10 and 3 in RPBE. On the surface they all began from rev-vdW-DF2's spin, so one that favours another may bind it too weakly, by up to several tenths of an eV."]}, "run_times": ["a search for a fragment's poses with the learned potential PET-MAD (183 atoms): 3,096 s on 16 vCPUs (AMD EPYC).", "a search for a step's saddles with the learned potential PET-MAD, 2 runs (183 atoms): 1,513 to 1,989 s each on 16 vCPUs (AMD EPYC).", "rev-vdW-DF2 search for a saddle and its ends in our DFT code, with the learned potential PET-MAD choosing the steps, 3 runs (183 atoms): 2,926 to 4,702 s each on 16 vCPUs (AMD EPYC, Intel Xeon).", "rev-vdW-DF2 relaxation of a slab in our DFT code (128 atoms): 64 s on 16 vCPUs (AMD EPYC).", "rev-vdW-DF2 single point on a slab in our DFT code, with a search for lower electronic states, 4 runs (128 to 183 atoms): 39 to 1,528 s each on 16 vCPUs (AMD EPYC, Intel Xeon).", "r²SCAN+rVV10 single point on a slab in our DFT code, with a search for lower electronic states, 2 runs (128 to 183 atoms): 226 to 336 s each on 16 vCPUs (AMD EPYC).", "optB88-vdW single point on a slab in our DFT code, with a search for lower electronic states, 2 runs (128 to 183 atoms): 64 to 1,158 s each on 16 vCPUs (AMD EPYC).", "RPBE single point on a slab in our DFT code, with a search for lower electronic states, 2 runs (128 to 183 atoms): 42 to 729 s each on 16 vCPUs (AMD EPYC).", "searches for saddles and their ends with a learned potential, and not DFT (183 atoms): 33 s on one shared H100.", "rev-vdW-DF2 force constants of an adsorbate by finite differences in our DFT code, 10 runs (183 atoms): 1,748 to 9,237 s each on 16 vCPUs (AMD EPYC, Intel Xeon)."]}